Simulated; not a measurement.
{"series": "The resistivity of Cl in place of an atom in conductors for wiring (those whose own defects typically add over 60 µΩ·cm per at.%)", "what_changes": "the conductor, and the site in a compound", "about": "These values are gathered from the members' own records, and the series may have further members that aren't given here. A pair of members is compared in the methods that have both. The methods disagree on it if two put it in opposite orders, each by more than any stated margin, and it's otherwise too close to tell if one is within that margin. Signs are counted likewise. A percentage is null where the mean size is within the margin. Agreement between methods doesn't show that they're right.", "quantities": [{"quantity": "the added resistivity in the dilute limit, in µΩ·cm per at.%, as a mean over directions", "methods_and_checks": ["The cold residual resistivity of a lone relaxed defect, by plane-wave PAW DFT, with no spin–orbit coupling. This method passed its lab check on elemental metals. The main method differed from the measured residual resistivities of 67 solutes and vacancies, in 12 elemental metals, by 30% on average, where our limit for passing is 35%. The 6 vacancies were off by a factor of 1.6 on average (5 too high), and the 12 solutes in cobalt by a factor of 1.6 on average (11 too low). The worst was a magnetic solute, too low by a factor of 4.9 in r²SCAN, but within a quarter in three other functionals. The main method differed from 6 less certain values, among them Ru's only two, by a factor of 2.3 on average. We found no measurement for Rh, Ir or a compound."], "members": [{"member": "CoSi: Cl bound to a vacancy on the Co site", "note": "Its final runs have a smearing of 0.03 eV, in place of our usual 0.1, unless this note says otherwise. Defects add very much in this crystal, as they do in semimetals. The value is only the slope at vanishing concentration, with the pure, cold crystal's Fermi level. A whole at.% would shift and blur the bands, and may add far less, as it may at room temperature. Its r²SCAN energy of formation is about 0.3 eV lower than in the small cell, and so may not have converged. In r²SCAN, PBEsol, RPBE and LAK the program warns that the defect's disturbance fills the supercell.", "r²SCAN": 2470.0, "PBEsol": 1980.0, "RPBE": 1930.0, "LAK": 3130.0}, {"member": "CoSi: Cl on the Si site", "note": "Its final runs have a smearing of 0.03 eV, in place of our usual 0.1, unless this note says otherwise. Defects add very much in this crystal, as they do in semimetals. The value is only the slope at vanishing concentration, with the pure, cold crystal's Fermi level. A whole at.% would shift and blur the bands, and may add far less, as it may at room temperature. The small cell's value is 24% lower, so the large one's may not have converged. In r²SCAN, PBEsol, RPBE and LAK the program warns that the defect's disturbance fills the supercell.", "r²SCAN": 699.0, "PBEsol": 527.0, "RPBE": 498.0, "LAK": 841.0}, {"member": "MoSi2: Cl bound to a vacancy on the Mo site", "note": "Defects add very much in this crystal, as they do in semimetals. The value is only the slope at vanishing concentration, with the pure, cold crystal's Fermi level. A whole at.% would shift and blur the bands, and may add far less, as it may at room temperature.", "r²SCAN": 121.0, "PBEsol": 124.0, "RPBE": 123.0, "LAK": 117.0}, {"member": "MoSi2: Cl on the Si site", "note": "Defects add very much in this crystal, as they do in semimetals. The value is only the slope at vanishing concentration, with the pure, cold crystal's Fermi level. A whole at.% would shift and blur the bands, and may add far less, as it may at room temperature.", "r²SCAN": 165.0, "PBEsol": 133.0, "RPBE": 154.0, "LAK": 209.0}, {"member": "Al3Nb: Cl bound to a vacancy on the Nb site", "note": "Its final runs have a smearing of 0.03 eV, in place of our usual 0.1, unless this note says otherwise. Defects add very much in this crystal, as they do in semimetals. The value is only the slope at vanishing concentration, with the pure, cold crystal's Fermi level. A whole at.% would shift and blur the bands, and may add far less, as it may at room temperature. Its r²SCAN energy of formation is about 0.3 eV lower than in the small cell, and so may not have converged.", "r²SCAN": 118.0, "PBEsol": 107.0, "RPBE": 115.0, "LAK": 136.0}, {"member": "Al3Nb: Cl on the Al site 2b", "note": "Its final runs have a smearing of 0.03 eV, in place of our usual 0.1, unless this note says otherwise. Defects add very much in this crystal, as they do in semimetals. The value is only the slope at vanishing concentration, with the pure, cold crystal's Fermi level. A whole at.% would shift and blur the bands, and may add far less, as it may at room temperature. The small cell's value is 68% higher, so the large one's may not have converged. In LAK the program warns that the defect's disturbance fills the supercell.", "r²SCAN": 133.0, "PBEsol": 130.0, "RPBE": 138.0, "LAK": 135.0}, {"member": "Al3Nb: Cl on the Al site 4d", "note": "Its final runs have a smearing of 0.03 eV, in place of our usual 0.1, unless this note says otherwise. Defects add very much in this crystal, as they do in semimetals. The value is only the slope at vanishing concentration, with the pure, cold crystal's Fermi level. A whole at.% would shift and blur the bands, and may add far less, as it may at room temperature. The small cell's value is 27% higher, so the large one's may not have converged. In r²SCAN, PBEsol, RPBE and LAK the program warns that the defect's disturbance fills the supercell.", "r²SCAN": 191.0, "PBEsol": 180.0, "RPBE": 173.0, "LAK": 180.0}, {"member": "RhSi: Cl bound to a vacancy on the Rh site", "note": "Defects add very much in this crystal, as they do in semimetals. The value is only the slope at vanishing concentration, with the pure, cold crystal's Fermi level. A whole at.% would shift and blur the bands, and may add far less, as it may at room temperature. The small cell's value is 20% lower, so the large one's may not have converged. Even the large cell's outer half moves by 0.03 Å (rms), where under 0.01 is usual, so the defect's resistivity and energy may depend on the cell.", "r²SCAN": 235.0, "PBEsol": 240.0, "RPBE": 246.0, "LAK": 238.0}, {"member": "RhSi: Cl on the Si site", "note": "Defects add very much in this crystal, as they do in semimetals. The value is only the slope at vanishing concentration, with the pure, cold crystal's Fermi level. A whole at.% would shift and blur the bands, and may add far less, as it may at room temperature.", "r²SCAN": 248.0, "PBEsol": 262.0, "RPBE": 267.0, "LAK": 245.0}, {"member": "VSi2: Cl bound to a vacancy on the V site", "note": "Defects add very much in this crystal, as they do in semimetals. The value is only the slope at vanishing concentration, with the pure, cold crystal's Fermi level. A whole at.% would shift and blur the bands, and may add far less, as it may at room temperature.", "r²SCAN": 75.4, "PBEsol": 68.9, "RPBE": 71.4, "LAK": 79.2}, {"member": "VSi2: Cl on the Si site", "note": "Defects add very much in this crystal, as they do in semimetals. The value is only the slope at vanishing concentration, with the pure, cold crystal's Fermi level. A whole at.% would shift and blur the bands, and may add far less, as it may at room temperature.", "r²SCAN": 42.2, "PBEsol": 38.5, "RPBE": 40.4, "LAK": 44.2}, {"member": "WSi2: Cl bound to a vacancy on the W site", "note": "Defects add very much in this crystal, as they do in semimetals. The value is only the slope at vanishing concentration, with the pure, cold crystal's Fermi level. A whole at.% would shift and blur the bands, and may add far less, as it may at room temperature.", "r²SCAN": 93.9, "PBEsol": 94.4, "RPBE": 93.4, "LAK": 91.9}, {"member": "WSi2: Cl on the Si site", "note": "Defects add very much in this crystal, as they do in semimetals. The value is only the slope at vanishing concentration, with the pure, cold crystal's Fermi level. A whole at.% would shift and blur the bands, and may add far less, as it may at room temperature.", "r²SCAN": 204.0, "PBEsol": 174.0, "RPBE": 199.0, "LAK": 237.0}, {"member": "Al3Ta: Cl bound to a vacancy on the Al site 4d", "note": "Defects add very much in this crystal, as they do in semimetals. The value is only the slope at vanishing concentration, with the pure, cold crystal's Fermi level. A whole at.% would shift and blur the bands, and may add far less, as it may at room temperature. Spin–orbit coupling, which these values lack, raises the small cell's by 58%.", "r²SCAN": 221.0, "PBEsol": 197.0, "RPBE": 164.0, "LAK": 172.0}, {"member": "Al3Ta: Cl bound to a vacancy on the Ta site", "note": "Defects add very much in this crystal, as they do in semimetals. The value is only the slope at vanishing concentration, with the pure, cold crystal's Fermi level. A whole at.% would shift and blur the bands, and may add far less, as it may at room temperature. Spin–orbit coupling, which these values lack, raises the small cell's by 156%.", "r²SCAN": 96.1, "PBEsol": 85.6, "RPBE": 92.8, "LAK": 97.6}, {"member": "Al3Ta: Cl on the Al site 2b", "note": "Defects add very much in this crystal, as they do in semimetals. The value is only the slope at vanishing concentration, with the pure, cold crystal's Fermi level. A whole at.% would shift and blur the bands, and may add far less, as it may at room temperature. Spin–orbit coupling, which these values lack, raises the small cell's by 73%.", "r²SCAN": 212.0, "PBEsol": 184.0, "RPBE": 147.0, "LAK": 145.0}, {"member": "Al3V: Cl bound to a vacancy on the Al site 4d", "note": "Its final runs have a smearing of 0.03 eV, in place of our usual 0.1, unless this note says otherwise. Defects add very much in this crystal, as they do in semimetals. The value is only the slope at vanishing concentration, with the pure, cold crystal's Fermi level. A whole at.% would shift and blur the bands, and may add far less, as it may at room temperature. It has a moment only in r²SCAN, and r²SCAN tends to overstate metals' moments.", "r²SCAN": 279.0, "PBEsol": 298.0, "RPBE": 317.0}, {"member": "Al3V: Cl bound to a vacancy on the V site", "note": "Its final runs have a smearing of 0.03 eV, in place of our usual 0.1, unless this note says otherwise. Defects add very much in this crystal, as they do in semimetals. The value is only the slope at vanishing concentration, with the pure, cold crystal's Fermi level. A whole at.% would shift and blur the bands, and may add far less, as it may at room temperature.", "r²SCAN": 169.0, "PBEsol": 123.0, "RPBE": 141.0, "LAK": 195.0}, {"member": "Al3V: Cl on the Al site 2b", "r²SCAN": 347.0, "PBEsol": 376.0, "RPBE": 425.0}, {"member": "Al5W: Cl bound to a vacancy on the Al site 6g", "note": "Defects add very much in this crystal, as they do in semimetals. The value is only the slope at vanishing concentration, with the pure, cold crystal's Fermi level. A whole at.% would shift and blur the bands, and may add far less, as it may at room temperature.", "r²SCAN": 26.7, "PBEsol": 27.7, "RPBE": 27.9, "LAK": 27.1}, {"member": "Al5W: Cl bound to a vacancy on the W site", "note": "Defects add very much in this crystal, as they do in semimetals. The value is only the slope at vanishing concentration, with the pure, cold crystal's Fermi level. A whole at.% would shift and blur the bands, and may add far less, as it may at room temperature.", "r²SCAN": 95.9, "PBEsol": 97.0, "RPBE": 100.0, "LAK": 97.2}, {"member": "Al5W: Cl on the Al site 2b", "note": "Defects add very much in this crystal, as they do in semimetals. The value is only the slope at vanishing concentration, with the pure, cold crystal's Fermi level. A whole at.% would shift and blur the bands, and may add far less, as it may at room temperature.", "r²SCAN": 15.6, "PBEsol": 15.4, "RPBE": 15.5, "LAK": 15.6}, {"member": "Al5W: Cl on the Al site 2d", "note": "Defects add very much in this crystal, as they do in semimetals. The value is only the slope at vanishing concentration, with the pure, cold crystal's Fermi level. A whole at.% would shift and blur the bands, and may add far less, as it may at room temperature.", "r²SCAN": 56.9, "PBEsol": 56.8, "RPBE": 57.6, "LAK": 54.8}, {"member": "Al6Re: Cl bound to a vacancy on the Al site 8e", "note": "Defects add very much in this crystal, as they do in semimetals. The value is only the slope at vanishing concentration, with the pure, cold crystal's Fermi level. A whole at.% would shift and blur the bands, and may add far less, as it may at room temperature.", "r²SCAN": 68.8, "PBEsol": 68.7, "RPBE": 70.2, "LAK": 71.1}, {"member": "Al6Re: Cl bound to a vacancy on the Al site 8f", "note": "Defects add very much in this crystal, as they do in semimetals. The value is only the slope at vanishing concentration, with the pure, cold crystal's Fermi level. A whole at.% would shift and blur the bands, and may add far less, as it may at room temperature. In r²SCAN it's only metastable, since the same atoms are 0.46 eV lower as a pair: Cl near the Al site 8f, with its atom gone and one or more others displaced.", "r²SCAN": 84.3, "PBEsol": 85.5, "RPBE": 89.1, "LAK": 85.7}, {"member": "Al6Re: Cl bound to a vacancy on the Al site 8g", "note": "Defects add very much in this crystal, as they do in semimetals. The value is only the slope at vanishing concentration, with the pure, cold crystal's Fermi level. A whole at.% would shift and blur the bands, and may add far less, as it may at room temperature.", "r²SCAN": 96.0, "PBEsol": 98.0, "RPBE": 99.7, "LAK": 93.4}, {"member": "Al6Re: Cl bound to a vacancy on the Re site", "note": "Defects add very much in this crystal, as they do in semimetals. The value is only the slope at vanishing concentration, with the pure, cold crystal's Fermi level. A whole at.% would shift and blur the bands, and may add far less, as it may at room temperature. Even the large cell's outer half moves by 0.04 Å (rms), where under 0.01 is usual, so the defect's resistivity and energy may depend on the cell.", "r²SCAN": 159.0, "PBEsol": 162.0, "RPBE": 168.0, "LAK": 162.0}, {"member": "Al8Mo3: Cl bound to a vacancy on the Al site 4i (number 1)", "note": "Defects add very much in this crystal, as they do in semimetals. The value is only the slope at vanishing concentration, with the pure, cold crystal's Fermi level. A whole at.% would shift and blur the bands, and may add far less, as it may at room temperature. The small cell's value is 25% lower, so the large one's may not have converged. In r²SCAN, PBEsol and RPBE the program warns that the defect's disturbance fills the supercell.", "r²SCAN": 14700.0, "PBEsol": 11700.0, "RPBE": 13400.0, "LAK": 18300.0}, {"member": "Al8Mo3: Cl bound to a vacancy on the Mo site 2a", "note": "Defects add very much in this crystal, as they do in semimetals. The value is only the slope at vanishing concentration, with the pure, cold crystal's Fermi level. A whole at.% would shift and blur the bands, and may add far less, as it may at room temperature. The small cell's value is 35% higher, so the large one's may not have converged. In r²SCAN, PBEsol, RPBE and LAK the program warns that the defect's disturbance fills the supercell. In PBEsol the sum over the host's states may be over 5% off, by the program's own estimate.", "r²SCAN": 4090.0, "PBEsol": 3780.0, "RPBE": 4350.0, "LAK": 4950.0}, {"member": "Al8Mo3: Cl bound to a vacancy on the Mo site 4i", "note": "Defects add very much in this crystal, as they do in semimetals. The value is only the slope at vanishing concentration, with the pure, cold crystal's Fermi level. A whole at.% would shift and blur the bands, and may add far less, as it may at room temperature. The small cell's value is 53% lower, so the large one's may not have converged. Its r²SCAN energy of formation is about 0.3 eV lower than in the small cell, and so may not have converged. Another form lies within 0.04 eV, and may be the real one. In r²SCAN, PBEsol, RPBE and LAK the program warns that the defect's disturbance fills the supercell.", "r²SCAN": 11900.0, "PBEsol": 9400.0, "RPBE": 11000.0, "LAK": 16000.0}, {"member": "Al8Mo3: Cl on the Al site 4i (number 2)", "note": "Defects add very much in this crystal, as they do in semimetals. The value is only the slope at vanishing concentration, with the pure, cold crystal's Fermi level. A whole at.% would shift and blur the bands, and may add far less, as it may at room temperature. The small cell's value is 33% lower, so the large one's may not have converged. In r²SCAN, PBEsol and RPBE the program warns that the defect's disturbance fills the supercell.", "r²SCAN": 410.0, "PBEsol": 543.0, "RPBE": 503.0, "LAK": 343.0}, {"member": "Al8Mo3: Cl on the Al site 4i (number 3)", "note": "Defects add very much in this crystal, as they do in semimetals. The value is only the slope at vanishing concentration, with the pure, cold crystal's Fermi level. A whole at.% would shift and blur the bands, and may add far less, as it may at room temperature. The small cell's value is 37% lower, so the large one's may not have converged. In r²SCAN, PBEsol, RPBE and LAK the program warns that the defect's disturbance fills the supercell.", "r²SCAN": 13900.0, "PBEsol": 13000.0, "RPBE": 14300.0, "LAK": 15800.0}, {"member": "Al8Mo3: Cl on the Al site 4i (number 4)", "note": "Defects add very much in this crystal, as they do in semimetals. The value is only the slope at vanishing concentration, with the pure, cold crystal's Fermi level. A whole at.% would shift and blur the bands, and may add far less, as it may at room temperature. The small cell's value is 29% lower, so the large one's may not have converged. Its r²SCAN energy of formation is about 0.3 eV lower than in the small cell, and so may not have converged. In r²SCAN, PBEsol, RPBE and LAK the program warns that the defect's disturbance fills the supercell.", "r²SCAN": 15300.0, "PBEsol": 13700.0, "RPBE": 15600.0, "LAK": 17800.0}, {"member": "FeSi2 (α phase, with no vacancies): Cl bound to a vacancy on the Fe site"}, {"member": "FeSi2 (α phase, with no vacancies): Cl bound to a vacancy on the Si site"}, {"member": "HfSi: Cl bound to a vacancy on the Hf site", "note": "Defects add very much in this crystal, as they do in semimetals. The value is only the slope at vanishing concentration, with the pure, cold crystal's Fermi level. A whole at.% would shift and blur the bands, and may add far less, as it may at room temperature. Spin–orbit coupling, which these values lack, raises the small cell's by 46%.", "r²SCAN": 85.0, "PBEsol": 80.5, "RPBE": 82.1, "LAK": 84.7}, {"member": "HfSi: Cl bound to a vacancy on the Si site", "note": "Defects add very much in this crystal, as they do in semimetals. The value is only the slope at vanishing concentration, with the pure, cold crystal's Fermi level. A whole at.% would shift and blur the bands, and may add far less, as it may at room temperature. Spin–orbit coupling, which these values lack, raises the small cell's by 48%.", "r²SCAN": 34.0, "PBEsol": 32.6, "RPBE": 35.7, "LAK": 38.1}, {"member": "PtAl: Cl bound to a vacancy on the Pt site", "note": "Defects add very much in this crystal, as they do in semimetals. The value is only the slope at vanishing concentration, with the pure, cold crystal's Fermi level. A whole at.% would shift and blur the bands, and may add far less, as it may at room temperature. In PBEsol the program warns that the defect's disturbance fills the supercell.", "r²SCAN": 265.0, "PBEsol": 261.0, "RPBE": 148.0, "LAK": 278.0}, {"member": "PtAl: Cl on the Al site", "note": "Defects add very much in this crystal, as they do in semimetals. The value is only the slope at vanishing concentration, with the pure, cold crystal's Fermi level. A whole at.% would shift and blur the bands, and may add far less, as it may at room temperature.", "r²SCAN": 182.0, "PBEsol": 168.0, "RPBE": 120.0, "LAK": 198.0}, {"member": "RhSi (B20): Cl bound to a vacancy on the Rh site", "note": "Defects add very much in this crystal, as they do in semimetals. The value is only the slope at vanishing concentration, with the pure, cold crystal's Fermi level. A whole at.% would shift and blur the bands, and may add far less, as it may at room temperature.", "r²SCAN": 599.0, "PBEsol": 601.0, "RPBE": 569.0, "LAK": 589.0}, {"member": "RhSi (B20): Cl on the Si site", "note": "Defects add very much in this crystal, as they do in semimetals. The value is only the slope at vanishing concentration, with the pure, cold crystal's Fermi level. A whole at.% would shift and blur the bands, and may add far less, as it may at room temperature. In r²SCAN, PBEsol and LAK the program warns that the defect's disturbance fills the supercell.", "r²SCAN": 204.0, "PBEsol": 188.0, "RPBE": 189.0, "LAK": 213.0}, {"member": "Ti3Al: Cl bound to a vacancy on the Ti site"}, {"member": "Ti3Al: Cl on the Al site"}, {"member": "Ti5Si3: Cl bound to a vacancy on the Ti site 6g", "note": "Defects add very much in this crystal, as they do in semimetals. The value is only the slope at vanishing concentration, with the pure, cold crystal's Fermi level. A whole at.% would shift and blur the bands, and may add far less, as it may at room temperature.", "r²SCAN": 79.2, "PBEsol": 77.0, "RPBE": 79.2, "LAK": 80.4}, {"member": "Ti5Si3: Cl off the middle of the Ti site 4d", "note": "Defects add very much in this crystal, as they do in semimetals. The value is only the slope at vanishing concentration, with the pure, cold crystal's Fermi level. A whole at.% would shift and blur the bands, and may add far less, as it may at room temperature. In r²SCAN it's only metastable, since the same atoms are 1.11 eV lower as a pair: Cl on one of Si's sites, near Si on the Ti site 4d.", "r²SCAN": 122.0, "PBEsol": 113.0, "RPBE": 121.0, "LAK": 125.0}, {"member": "Ti5Si3: Cl on the Si site", "note": "Defects add very much in this crystal, as they do in semimetals. The value is only the slope at vanishing concentration, with the pure, cold crystal's Fermi level. A whole at.% would shift and blur the bands, and may add far less, as it may at room temperature.", "r²SCAN": 22.9, "PBEsol": 22.0, "RPBE": 22.7, "LAK": 24.3}]}]}